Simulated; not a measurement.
{"material": "amorphous Ge₁₈Ga₁₆Te₆₆", "nominal_atomic_percent": {"Ga": 16.0, "Ge": 18.0, "Te": 66.0}, "how_its_cells_were_made": "A learned potential (a NEP) cooled 6 melts of about 100 atoms (starting temperature 1200 K) at 0.7 K/ps, under 0.3 GPa, and another, PET-MAD, annealed them. VASP, in r²SCAN+rVV10 without spin, then relaxed each glass's atoms and volume at 0 K. The melts were cooled under a load, which was chosen to bring six trial glasses near their measured densities. So fast a quench leaves more disorder than a real glass has, and the composition may really crystallise or unmix.", "cell": "Number 4 of 6. One cell's values scatter about the glass's.", "atoms_in_the_cell": {"Ga": 16, "Ge": 18, "Te": 66}, "structure": {"method": "A learned potential's quench, last relaxed in r²SCAN+rVV10 by our DFT code.", "cubic_cell_side_angstrom": 14.892, "positions_angstrom": {"Ga": [[3.83, 6.53, 7.66], [3.15, 8.9, 0.9], [6.64, 10.85, 0.51], [5.95, 12.55, 12.61], [10.47, 7.96, 7.99], [1.39, 4.63, 9.96], [7.87, 5.21, 8.31], [2.19, 14.48, 6.14], [10.82, 8.75, 4.38], [7.65, 14.31, 9.49], [9.54, 13.05, 2.29], [2.73, 2.8, 12.65], [2.63, 10.68, 11.65], [4.15, 9.33, 4.63], [12.39, 8.27, 0.69], [9.13, 11.41, 7.0]], "Ge": [[1.88, 2.9, 1.1], [5.36, 6.02, 10.92], [14.72, 7.11, 2.99], [11.36, 7.43, 11.79], [3.61, 5.96, 3.92], [8.09, 5.23, 12.43], [11.31, 5.16, 2.82], [9.01, 1.65, 3.68], [13.43, 14.09, 13.09], [7.99, 13.27, 5.72], [11.88, 14.11, 9.5], [1.32, 3.8, 6.38], [11.63, 11.33, 6.75], [2.86, 11.5, 7.49], [5.39, 3.35, 14.79], [9.44, 13.74, 14.13], [13.44, 1.83, 5.07], [0.48, 12.99, 9.95]], "Te": [[13.84, 11.71, 11.86], [7.77, 4.48, 5.81], [6.15, 14.87, 11.52], [1.49, 9.8, 13.86], [5.84, 7.57, 3.59], [3.93, 5.07, 13.43], [2.34, 7.73, 5.76], [10.76, 5.04, 12.72], [11.24, 11.84, 10.7], [2.22, 6.54, 1.6], [0.27, 7.15, 13.0], [7.24, 3.62, 10.28], [10.44, 0.84, 12.6], [2.44, 13.35, 11.81], [14.19, 14.52, 3.64], [7.92, 14.78, 1.1], [11.4, 2.56, 2.75], [0.18, 2.52, 13.28], [6.76, 0.17, 7.13], [9.91, 8.49, 1.93], [5.16, 10.5, 10.96], [3.37, 2.65, 3.48], [9.85, 1.07, 9.91], [0.53, 1.39, 7.12], [10.22, 14.26, 4.53], [8.32, 11.8, 9.43], [5.83, 3.58, 2.46], [14.84, 5.37, 7.89], [14.28, 9.57, 1.8], [6.24, 8.31, 12.37], [5.79, 8.22, 0.52], [6.28, 7.33, 8.45], [3.9, 4.06, 6.78], [8.29, 11.44, 13.31], [13.18, 5.76, 1.02], [14.25, 4.64, 11.69], [1.02, 14.06, 14.22], [12.78, 9.07, 7.62], [7.87, 11.02, 2.89], [6.19, 13.1, 3.8], [9.37, 2.34, 6.47], [10.56, 5.43, 8.71], [3.77, 1.26, 14.55], [13.18, 13.38, 7.33], [14.65, 1.14, 1.38], [1.39, 10.2, 9.29], [3.48, 14.79, 3.86], [4.63, 12.35, 14.85], [0.16, 3.81, 4.01], [2.85, 6.89, 10.13], [7.88, 3.14, 14.13], [3.35, 13.87, 8.44], [5.14, 10.61, 6.68], [2.89, 2.5, 10.11], [13.89, 0.48, 10.67], [8.78, 8.88, 6.12], [12.08, 6.56, 4.93], [12.2, 10.95, 4.23], [9.04, 5.87, 1.76], [3.05, 10.73, 2.74], [11.33, 9.34, 13.5], [9.37, 8.32, 10.36], [13.75, 7.88, 10.62], [1.1, 12.12, 5.62], [11.91, 3.46, 6.99], [11.48, 12.74, 0.59]]}}, "density": {"method": "The volume that VASP's r²SCAN+rVV10 gave after the learned potential's quench.", "known_error": "It was about 4% under the measured density in 32 chalcogenide glasses and films.", "g_per_cm3": 5.45}, "thermal_conductivity": {"method": "Calculated by the harmonic theory of Allen and Feldman, in r²SCAN+rVV10 without spin, by our plane-wave PAW DFT code. That relaxed the cell's atoms again at its volume, to 0.003 eV/Å, and found its force constants by perturbation theory, at 420 eV and Γ. They were interpolated to 4×4×4 wavevectors. The long-ranged forces of the Born charges are left out in this cell, where the filled and empty levels at that k-point, which may be a defect's, lie within 0.5 eV, and the levels there are smeared by 0.05 eV. A mode's diffusivity sums its couplings to the others by the heat flux, and we gave that sum's delta function a Gaussian's standard deviation of 0.3 meV, which is four spacings of the lower half of the modes. The modes have Bose–Einstein statistics, and the structure is frozen at every temperature. Anharmonicity, the long free paths of sound waves, any electrons' heat and a film's interfaces are left out.", "known_error": "It usually reads low, and it failed its check on changes. For about 35 chalcogenide glasses and films at room temperature, it gave a median of about 0.75 of the measured value, and 0.6 to 1.15 for eight in ten. Most bulk selenides read about 0.7, as did Ge₂Sb₂Te₅, the best-measured film, while one laboratory's films and two Te-rich glasses mostly read high. It followed the changes among bulk Ge–Ga–Se glasses, but among like tellurides it did worse than assuming none. Other temperatures are unchecked, and many such glasses soften or crystallise below 600 K.", "at_300_k_w_per_m_k": 0.133, "along_x_y_and_z_at_300_k_w_per_m_k": [0.124, 0.109, 0.165], "by_temperature_w_per_m_k": {"100 K": 0.125, "150 K": 0.129, "200 K": 0.131, "250 K": 0.132, "300 K": 0.133, "400 K": 0.133, "500 K": 0.133, "600 K": 0.134}}, "run_times": ["r²SCAN+rVV10 relaxation, perturbation theory and Allen–Feldman sums in our DFT code (100 atoms): 4,297 s on 16 vCPUs (AMD EPYC)."]}